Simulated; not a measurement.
{"formula": "Fe2P2O7", "space_group": "P-1", "property": "infrared spectrum", "method": {"name": "r²SCAN+U (U = 2.5 eV on Fe), from the harmonic vibrations at Γ and the Born charges, with those charges from Berry phases, and with the electronic permittivity in HSE06", "program": "dft", "known_error": "In our tests of r²SCAN on 200 measured infrared and Raman lines of 41 crystals, half of the frequencies were within 1.6% and nine in ten within 7%, soft ones worst, but no intensity was compared with a measurement; none of those tests was on a magnet."}, "notes": ["In our tests HSE06's electronic permittivity was 5% below the measured one in MnO, and 7 to 25% below PBEsol+U's in four oxides.", "By symmetry, the optical modes are 15Ag, seen in Raman spectra alone; and 15Au, seen in infrared spectra alone.", "Only a few kinds of bond are examined in naming a mode's motion, so it may also stretch others.", "The lines are at their harmonic, transverse frequencies. Stability away from Γ wasn't calculated. Intensities are areas, averaged over directions and for a mole of the formula as it's written. A relative one has the largest as 100, and is null where symmetry forbids the line. Only the main shares of the kinetic energy are given.", "The remaining notes are on the crystal's structure and ground state.", "In our tests on oxides, the gap in r²SCAN with a U missed measured ones by 0.5 eV on average, and was about as often too wide as too narrow.", "r²SCAN+U can choose the wrong magnetic order, or give one to a crystal that really has none."], "caution": "Some of these results are doubtful; see the notes after them.", "structure": {"cell": {"a": 4.502, "b": 5.254, "c": 5.525, "alpha": 103.67, "beta": 97.92, "gamma": 99.14}, "sites": [["Fe", "2i", 0.4825, 0.3184, 0.6994], ["P", "2i", 0.0915, 0.7843, 0.7868], ["O", "1a", 0, 0, 0], ["O", "2i", 0.2125, 0.3812, 0.3699], ["O", "2i", 0.2761, 0.9355, 0.6356], ["O", "2i", 0.2788, 0.6226, 0.9196]], "relaxed_in": "r²SCAN+U (U = 2.5 eV on Fe)", "starting_structure": "a measured one from the Crystallography Open Database"}, "values": {"infrared_active_lines": 15, "strongest_line_cm-1": 1073, "its_intensity_km_per_mol": 2196, "total_intensity_km_per_mol": 8870, "highest_polar_longitudinal_frequency_cm-1": 1220, "lines": [{"frequency_cm-1": 69, "symmetry": "Au", "relative_intensity": 4, "raman_active": false, "kinetic_energy": "O 75%, Fe 21%", "motion": "bends P₂O₇ groups"}, {"frequency_cm-1": 127, "symmetry": "Ag", "relative_intensity": null, "raman_active": true, "kinetic_energy": "Fe 97%"}, {"frequency_cm-1": 130, "symmetry": "Au", "relative_intensity": 2, "raman_active": false, "kinetic_energy": "O 93%", "motion": "bends P₂O₇ groups"}, {"frequency_cm-1": 160, "symmetry": "Ag", "relative_intensity": null, "raman_active": true, "kinetic_energy": "Fe 64%, O 23%"}, {"frequency_cm-1": 183, "symmetry": "Au", "relative_intensity": 13, "raman_active": false, "kinetic_energy": "Fe 50%, O 40%"}, {"frequency_cm-1": 187, "symmetry": "Ag", "relative_intensity": null, "raman_active": true, "kinetic_energy": "Fe 69%, O 19%"}, {"frequency_cm-1": 206, "symmetry": "Ag", "relative_intensity": null, "raman_active": true, "kinetic_energy": "O 86%", "motion": "turns P₂O₇ groups"}, {"frequency_cm-1": 206, "symmetry": "Au", "relative_intensity": 3, "raman_active": false, "kinetic_energy": "O 90%", "motion": "bends P₂O₇ groups"}, {"frequency_cm-1": 251, "symmetry": "Au", "relative_intensity": 16, "raman_active": false, "kinetic_energy": "Fe 49%, O 41%", "motion": "stretches Fe–O"}, {"frequency_cm-1": 278, "symmetry": "Ag", "relative_intensity": null, "raman_active": true, "kinetic_energy": "O 64%, Fe 24%", "motion": "turns P₂O₇ groups"}, {"frequency_cm-1": 335, "symmetry": "Ag", "relative_intensity": null, "raman_active": true, "kinetic_energy": "O 70%, P 18%"}, {"frequency_cm-1": 339, "symmetry": "Au", "relative_intensity": 18, "raman_active": false, "kinetic_energy": "O 51%, Fe 40%", "motion": "stretches Fe–O"}, {"frequency_cm-1": 381, "symmetry": "Ag", "relative_intensity": null, "raman_active": true, "kinetic_energy": "O 94%", "motion": "bends P₂O₇ groups"}, {"frequency_cm-1": 396, "symmetry": "Ag", "relative_intensity": null, "raman_active": true, "kinetic_energy": "O 83%", "motion": "bends P₂O₇ groups"}, {"frequency_cm-1": 406, "symmetry": "Ag", "relative_intensity": null, "raman_active": true, "kinetic_energy": "O 85%", "motion": "bends P₂O₇ groups"}, {"frequency_cm-1": 416, "symmetry": "Au", "relative_intensity": 5, "raman_active": false, "kinetic_energy": "O 91%", "motion": "bends P₂O₇ groups"}, {"frequency_cm-1": 480, "symmetry": "Au", "relative_intensity": 3, "raman_active": false, "kinetic_energy": "O 93%", "motion": "bends P₂O₇ groups"}, {"frequency_cm-1": 514, "symmetry": "Au", "relative_intensity": 5, "raman_active": false, "kinetic_energy": "O 68%, P 29%", "motion": "bends P₂O₇ groups"}, {"frequency_cm-1": 520, "symmetry": "Au", "relative_intensity": 48, "raman_active": false, "kinetic_energy": "O 65%, P 34%", "motion": "bends P₂O₇ groups"}, {"frequency_cm-1": 526, "symmetry": "Ag", "relative_intensity": null, "raman_active": true, "kinetic_energy": "O 62%, P 35%", "motion": "bends P₂O₇ groups"}, {"frequency_cm-1": 558, "symmetry": "Ag", "relative_intensity": null, "raman_active": true, "kinetic_energy": "O 76%, P 23%", "motion": "bends P₂O₇ groups"}, {"frequency_cm-1": 567, "symmetry": "Au", "relative_intensity": 14, "raman_active": false, "kinetic_energy": "O 79%, P 21%", "motion": "bends P₂O₇ groups"}, {"frequency_cm-1": 714, "symmetry": "Ag", "relative_intensity": null, "raman_active": true, "kinetic_energy": "P 62%, O 38%", "motion": "stretches P–O symmetrically"}, {"frequency_cm-1": 940, "symmetry": "Au", "relative_intensity": 41, "raman_active": false, "kinetic_energy": "O 88%", "motion": "stretches P–O"}, {"frequency_cm-1": 1044, "symmetry": "Ag", "relative_intensity": null, "raman_active": true, "kinetic_energy": "O 81%, P 19%", "motion": "stretches P–O symmetrically"}, {"frequency_cm-1": 1056, "symmetry": "Au", "relative_intensity": 92, "raman_active": false, "kinetic_energy": "O 58%, P 42%", "motion": "stretches P–O antisymmetrically"}, {"frequency_cm-1": 1073, "symmetry": "Au", "relative_intensity": 100, "raman_active": false, "kinetic_energy": "O 58%, P 42%", "motion": "stretches P–O antisymmetrically"}, {"frequency_cm-1": 1089, "symmetry": "Ag", "relative_intensity": null, "raman_active": true, "kinetic_energy": "O 60%, P 40%", "motion": "stretches P–O antisymmetrically"}, {"frequency_cm-1": 1102, "symmetry": "Ag", "relative_intensity": null, "raman_active": true, "kinetic_energy": "O 57%, P 43%", "motion": "stretches P–O antisymmetrically"}, {"frequency_cm-1": 1114, "symmetry": "Au", "relative_intensity": 42, "raman_active": false, "kinetic_energy": "O 93%", "motion": "stretches P–O antisymmetrically"}]}, "ground_state": {"method": "r²SCAN+U", "program": "dft", "energy_above_hull_meV_per_atom": 0, "magnetic_order": "antiferromagnetic"}, "notes_on_the_results": {"notes": ["The second strongest line, at 1056 cm⁻¹, is 92% as strong as the strongest, so a small error could make them change places.", "The Born charges, as means over directions and each element's atoms, are 2.42 for Fe, 3.99 for P and −1.83 for O. A line's dipole needn't follow from the mean Born charges, since their principal values run from −4.23 to −0.96 for O.", "The remaining notes are on the crystal's structure and ground state.", "The crystal's relaxation began in space group P1 with 11 atoms in the primitive cell, and ended within 0.03 Å of the higher symmetry of space group P-1."]}, "run_times": {"this_property": ["r²SCAN+U finite-difference Γ-point phonons with their ground state (22 atoms, 40 k-points, spin-polarised): 24 min on 16 vCPUs (AMD EPYC).", "r²SCAN+U single point with Berry-phase polarisation, 18 runs (22 atoms, 60 k-points, spin-polarised): 1.7 to 15 min each on 4 vCPUs, summing to 91 min.", "r²SCAN+U single point with Berry-phase polarisation, 16 runs (22 atoms, 60 k-points, spin-polarised): 63 s to 1.8 min each on 16 vCPUs (AMD EPYC), summing to 23 min.", "HSE06 single point (22 atoms, 16 k-points, spin-polarised): 2.5 min on 16 vCPUs (AMD EPYC).", "HSE06 DFPT permittivity and Born charges with their ground state (22 atoms, 16 k-points, spin-polarised): 13 min on 16 vCPUs (AMD EPYC).", "Together these used 23 vCPU-hours."]}}